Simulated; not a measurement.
{"formula": "Ba2V3O9", "space_group": "P2_1", "property": "barrier to an ion's migration", "of": {"ion": "Ba", "charge": 2, "mechanism": "vacancy", "path": "the easiest that leads in all three directions"}, "method": {"name": "r²SCAN+U (U = 1 eV on V) in a supercell, on paths from nudged elastic bands in the learned potential PET-OMat", "program": "The DFT code, with UPET 0.3.1 and ASE 3.30 for the paths", "known_error": ""}, "notes": ["The barrier is the least energy, above the lowest form of one isolated vacancy, at which the hops that were found join into one network in three directions. The energy to make the vacancy, its binding to other defects, and zero-point motion are left out.", "The supercell has 56 atoms and repeats every 9.6 Å, with the crystal's lattice held. The vacancy is made by removing Ba²⁺, against a uniform background charge, so no polaron goes with it.", "The potential's own figures come from structures that the learned potential PET-OMat relaxed and DFT didn't. The potential was trained on PBE, and has no notion of charge.", "Within one search, any second potential only recalculates the energies, with no atom moved, and its figures aren't given here.", "An element's sites are numbered in the order in which the structure lists them.", "The search follows a limited number of forms and hops, and can miss a lower path.", "Fixed settings of the search for hops, unless a run says otherwise: BFGS relaxes the defect's forms to 0.015 eV/Å or for 150 steps, whichever comes first. Each hop is first relaxed halfway along, in up to 5 of the roomiest ways past the atoms in between. Only hops that may bear on a barrier, and a few more, get a band, by one of those ways. Another way gets one only if its middle lies below that band's top, so a lower way can be missed. A band starts with 5 to 9 images between its ends, and has springs of 1 eV/Å² and the improved tangent. FIRE moves it to 0.3 eV/Å or for 25 steps, and then, with its top image climbing and looser limits for the others, to 0.04 eV/Å or for 80 steps. A band that passes a resting place is split there. A top image that hasn't settled is then moved on its own, by BFGS. A hop is given up if its ends relax to other places, if over 0.12 eV/Å is left on its top image, or if an atom jumps over 2.2 Å between images. In a larger cell BFGS relaxes each form and saddle to 0.01 eV/Å or for 110 steps, with a saddle kept from moving along its unstable mode, or along its band if none is found. It counts as lost there if its fastest atom's distance to one of its 4 nearest neighbours changes by over 0.3 Å. Any band still running 120 minutes into the search is stopped, and so is any relaxation at 180 minutes.", "Fixed settings of the denser bands in PET-OMat: up to 12 hops that still have no saddle, and may decide the easiest path or the barrier that was asked for, get such bands from two starts, and keep the lower. Those have 7 to 35 images between their ends, whatever number the run has set, and springs of 5 eV/Å². FIRE moves them whole for up to 250 steps, and only then do their top images climb, by BFGS. They are given up 220 minutes into the search, and in this potential the search's other two limits on time are 180 minutes longer than usual.", "Fixed settings of DFT's correction of a hop: it takes up to 10 quasi-Newton steps, which start from the potential's force constants and move no atom over 0.2 Å. They end once the next is predicted to change the energy by under 0.02 eV, or 0.06 after the last that is allowed, and that change is added. A saddle whose first forces reach 0.15 eV/Å (rms) is also tested by a step off it, if any step is left.", "The remaining notes are on the crystal's structure and ground state.", "r²SCAN+U can choose the wrong magnetic order, or give one to a crystal that really has none.", "A U can give moments to a compound with one d electron that really has none, as it does the metal SrVO₃, and VO₂, whose ions really pair."], "caution": "Some of these results are doubtful; see the notes after them.", "structure": {"cell": {"a": 8.344, "b": 5.884, "c": 9.366, "beta": 114.53}, "sites": [["Ba", "2a", 0.2045, 0, 0.0903], ["Ba", "2a", 0.2039, 0.5315, 0.7326], ["V", "2a", 0.0834, 0.5012, 0.3088], ["V", "2a", 0.4862, 0.5062, 0.183], ["V", "2a", 0.4771, 0.2289, 0.4909], ["O", "2a", 0.0095, 0.7384, 0.2003], ["O", "2a", 0.018, 0.2817, 0.1809], ["O", "2a", 0.0165, 0.9643, 0.5718], ["O", "2a", 0.2771, 0.5128, 0.0491], ["O", "2a", 0.3224, 0.5056, 0.425], ["O", "2a", 0.3397, 0.0113, 0.4253], ["O", "2a", 0.3788, 0.9902, 0.9074], ["O", "2a", 0.4818, 0.7605, 0.7019], ["O", "2a", 0.4738, 0.2537, 0.7018]], "relaxed_in": "r²SCAN+U (U = 1 eV on V)", "starting_structure": "a measured one from the Crystallography Open Database"}, "values": {"barrier_in_all_three_directions_eV": 2.84, "hops_calculated_in_DFT": [{"between": "Ba2 and Ba2", "length_Å": 5.19, "saddle_above_the_lowest_form_eV": 2.46}, {"between": "Ba1 and Ba2", "length_Å": 4.51, "saddle_above_the_lowest_form_eV": 2.84}], "energy_above_the_lowest_form_eV": {"Ba1": 0.0, "Ba2": 0.23}, "neighbours_of_the_moving_ion": {"at_the_limiting_saddle": "4 O at 2.43 to 2.63 Å, 1 more O at 3.16 Å and 4 V at 3.20 to 3.70 Å", "nearest_other_atom_there": "O at 3.30 Å", "nearest_O_there_had_they_not_moved": "1.85 to 3.03 Å", "nearest_O_when_it_is_on_its_lattice_site": "7 at 2.70 to 3.04 Å"}, "by_the_learned_potential_alone": {"barrier_in_all_three_directions_without_size_correction_eV": null, "energies_along_the_limiting_hop_without_size_correction_eV": [0.08, 0.22, 0.69, 1.75, 2.76, 3.15, 2.82, 2.04, 1.08, 0.43, 0.24], "limiting_hop_bows_by_Å": 0.5}}, "ground_state": {"method": "r²SCAN+U", "program": "dft", "energy_above_hull_meV_per_atom": 0, "magnetic_order": "antiferromagnetic"}, "notes_on_the_results": {"notes": ["As the potential relaxes it in this supercell, without DFT, the vacancy is lowest at Ba1. It is 0.24 eV higher at Ba2.", "The path also needs 2 other kinds of hop, with lower saddles, which this calculation left to the potential.", "The barrier isn't corrected for the strain between the defect and its periodic copies, which is often worth 0.1 eV. The potential's correction, from a cell of 224 atoms (15.2 Å), wasn't applied, since its energies shift there against each other by up to 0.66 eV, which is more than strain would explain, so the cell's size may matter more than usual. With the larger cell's energies, the potential's own barrier would go from 3.15 to 2.58 eV. No elastic band was run there, and its forms and saddles were only relaxed again, so one of them may have turned into another. By a sum over point charges, the charge's interaction with its copies makes the barrier too high by about 1.3 eV divided by the static permittivity, which wasn't calculated.", "The supercell's net moment is 0.0 μB with the vacancy at rest, and 0.0 at the saddle. Each was started from one pattern of spins, and other states of the spins or orbitals, which weren't searched, could shift the barrier.", "On the potential's vacancy and saddle, r²SCAN+U found forces of 0.87 eV/Å (rms). Relaxing them in r²SCAN+U moved atoms by up to 0.18 Å. That took 3 steps for the vacancy and 2 steps for the saddle.", "Of 9 candidate hops, the potential has a finished band for 8. The search dropped 1 of the 9 beforehand, for lying over about 5 eV halfway or for sliding to another resting place. With no correction for the cell's size, it has the limiting hop's top at 3.15 eV. The lowest hops that this calculation left to the potential are one from Ba1 to Ba1, of 4.29 Å, with its top at 1.39 eV; one from Ba1 to Ba2, of 4.34 Å in the bc plane, at 2.09 eV; one from Ba1 to Ba2, of 4.58 Å in the bc plane, at 2.38 eV.", "The easiest path, which crosses the crystal along b, takes 1.28 eV, by a calculation that rests partly on structures which only the potential relaxed.", "The potential's own barrier has no value, since the top of a hop that may decide the barrier changes from 1.39 to 0.96 eV between supercells of 56 and 224 atoms. Taken as they stand, its energies give 3.15 eV in this supercell. The potential's own barrier is rough, as any over 3 eV is, since a potential learns few cells that are so squeezed. PET-OMat learned the oxides and fluorides of V with a Hubbard U. PET-OMat takes no spins as input, and learned mostly from parallel ones.", "The remaining notes are on the crystal's structure and ground state.", "In rougher runs, whose k-points may differ, another magnetic order lies only 2.5 meV per magnetic atom above the one that is given, and has a gap in r²SCAN+U that is about 0.4 eV narrower."]}, "run_times": {"this_property": ["The learned potential PET-OMat, relaxations and nudged elastic bands for a vacancy's hops, then single points of the smaller cell in MACE-MPA-0 (55 atoms, at least 8 paths, minima and saddles relaxed again with 223 atoms): 14 min on 16 vCPUs (AMD EPYC).", "The learned potential PET-OMat, finite-difference Hessian to precondition DFT's steps, 4 runs (55 atoms): 27 to 35 s each on 4 vCPUs (AMD EPYC), summing to 2.1 min.", "r²SCAN+U single point, 17 runs (55 atoms, 1 k-point, spin-polarised, charged cell): 27 to 44 s each on 4 vCPUs (AMD EPYC), summing to 10 min.", "Together these used 4.7 vCPU-hours."]}}